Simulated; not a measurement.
{"material": "Co(0001) on HfC(001) (rock salt structure)", "family": "metal films on conducting carbides and nitrides", "design": {"metal": "Co(0001)", "substrate": "HfC(001)"}, "interface": "Co(0001) on HfC(001) (rock salt structure)", "metal_structure": "hcp", "model": "A clean film on a clean face, at 0 K. It is strained to a common cell with at least six of its atoms to a layer, and never to a smaller one or a multiple of that, even where the two lattices match, so it usually meets the face at many different sites. The work of adhesion is the work to part them, or twice the metal's surface energy if that is less. The contact angle follows from it by the Young–Dupré equation.", "method": "r²SCAN+rVV10 with PAW at 450 eV, in the DFT code. The learned potential PET-MAD searched for the face's reconstruction and the film's placing, and DFT relaxed the lowest that it found, with the ceramic's lower half held and the film's outer layers rigid. There is no dipole correction. Each material's crystal and surface energy, and an insulator's band edges, were calculated once beforehand, and aren't among this design's timed runs.", "check_against_measurements": {"summary": "The work of adhesion was compared with published wetting, mostly read at second hand (Samsonov 1980, Xiao 1996, Nicholas 1998, Frage 2002, and others). Nearly all is of liquid drops, whose works were divided by 0.78, the median ratio of the liquids' measured tensions to the calculated surface energies. Only six pairs on these crystals were scored, too few for a verdict. Changes between Ag, Cu, Co and Ni on TiN were 0.89 J/m² off, against 1.68 for predicting none. The one change of substrate was 2.7 J/m² off, against a single doubtful angle for Co on ZrN, so the least change is supported only for a change of metal. On TiN and TiC, Ag, Cu, Co and Sn came out 0.5 to 1.2 J/m² too high. Pairs that reacted in the laboratory or were disputed were left out, though some are allowed here, such as Co on TiC. The angle was not scored, and the height is unchecked. Those six are all on the rock salt structure. Two that were found later, Cu on Mo₂C and Ag on Ti₂SnC, were missed by 0.1 and 0.2 J/m². The second was calculated to wet fully, so its value is just twice silver's surface energy. The other structures are unchecked, as are films of Sb, Bi and compounds.", "properties": {"work of adhesion": {"bar": "missed, with an error in a change of 1.30 J/m² where at most 0.45 was allowed, on 4 independent changes where 8 were needed", "least_change_taken_as_resolved": "1.5 J/m²"}}}, "warnings": ["The pair was screened for reactions by a potential with no spin, which can miss this metal's."], "work_of_adhesion_J_per_m2": 3.0, "work_to_part_J_per_m2": 3.0, "work_to_part_before_sides_relax_J_per_m2": 3.78, "work_to_part_by_PET_MAD_J_per_m2": 3.47, "given_back_as_sides_relax_J_per_m2": {"film": 0.56, "ceramic": 0.21}, "contact_angle_degrees": 80, "metal_surface_energy_J_per_m2": 2.55, "ceramic_surface_energy_mean_of_both_faces_J_per_m2": 2.18, "first_layer_above_highest_ceramic_atom_angstrom": 1.86, "first_layer_to_nearest_ceramic_atom": {"Co–C": {"least_angstrom": 1.96, "mean_angstrom": 2.45, "film_atoms": 12, "film_atoms_near_the_least": 5, "near_means_within_angstrom": 0.35}, "Co–Hf": {"least_angstrom": 2.63, "mean_angstrom": 2.7, "film_atoms": 12, "film_atoms_near_the_least": 12, "near_means_within_angstrom": 0.35}}, "in_the_top_angstrom_of_a_cell_of_the_bare_face": "1 C and 1 Hf", "area_angstrom2": 64.3, "film_principal_strains": [0.0446, -0.0245], "angle_as_laid_between_film_shortest_in_plane_bond_and_face_shortest_repeat_degrees": 0.0, "k_mesh": [4, 3, 1], "structure_relaxed_by_PET_MAD": {"cell_angstrom": [[3.274, 6.548, 0.0], [-6.548, 6.548, 0.0], [0.0, 0.0, 25.938]], "elements": ["C", "C", "C", "C", "C", "C", "Hf", "Hf", "Hf", "Hf", "Hf", "Hf", "C", "C", "C", "C", "C", "C", "Hf", "Hf", "Hf", "Hf", "Hf", "Hf", "C", "C", "C", "C", "C", "C", "Hf", "Hf", "Hf", "Hf", "Hf", "Hf", "C", "C", "C", "C", "C", "C", "Hf", "Hf", "Hf", "Hf", "Hf", "Hf", "Co", "Co", "Co", "Co", "Co", "Co", "Co", "Co", "Co", "Co", "Co", "Co", "Co", "Co", "Co", "Co", "Co", "Co", "Co", "Co", "Co", "Co", "Co", "Co", "Co", "Co", "Co", "Co", "Co", "Co", "Co", "Co", "Co", "Co", "Co", "Co", "Co", "Co", "Co", "Co", "Co", "Co", "Co", "Co", "Co", "Co", "Co", "Co"], "positions_angstrom": [[-1.637, 4.911, 5.5], [-1.637, 8.185, 5.5], [-1.637, 11.459, 5.5], [-4.911, 8.185, 5.5], [1.637, 4.911, 5.5], [1.637, 8.185, 5.5], [-3.274, 3.274, 5.581], [-3.274, 6.548, 5.581], [-3.274, 9.822, 5.581], [0.0, 0.0, 5.581], [-0.0, 3.274, 5.581], [-0.0, 6.548, 5.581], [-3.274, 3.274, 7.819], [-3.274, 6.548, 7.819], [-3.274, 9.822, 7.819], [0.0, 0.0, 7.819], [-0.0, 3.274, 7.819], [-0.0, 6.548, 7.819], [-1.637, 4.911, 7.819], [-1.637, 8.185, 7.819], [-4.911, 4.911, 7.819], [-4.911, 8.185, 7.819], [1.637, 4.911, 7.819], [-1.637, 1.637, 7.819], [-1.623, 4.888, 10.105], [-1.636, 8.184, 10.127], [-4.926, 4.932, 10.11], [-4.939, 8.184, 10.172], [1.639, 4.91, 10.134], [-1.609, 1.635, 10.172], [-3.28, 3.268, 10.117], [-3.268, 6.558, 10.119], [-3.266, 9.831, 10.129], [0.0, 0.006, 10.049], [0.003, 3.271, 10.058], [-0.001, 6.544, 10.13], [-0.028, 9.835, 12.424], [-3.242, 6.531, 12.417], [-3.256, 9.864, 12.421], [3.287, 6.596, 13.061], [-0.009, 3.235, 13.012], [-0.013, 6.506, 12.423], [-1.672, 4.927, 12.321], [-1.63, 8.185, 12.423], [-4.867, 4.891, 12.337], [-4.822, 8.194, 12.41], [1.645, 4.914, 12.378], [-1.714, 1.641, 12.409], [-2.194, 16.879, 14.59], [-0.788, 14.743, 14.832], [0.394, 12.721, 14.355], [-4.517, 16.794, 14.541], [-3.27, 14.735, 14.406], [-2.007, 12.692, 14.56], [-0.387, 10.207, 14.373], [-5.816, 14.712, 14.825], [-4.376, 12.608, 14.599], [-3.012, 10.248, 14.359], [1.595, 14.745, 14.917], [-3.537, 19.194, 14.35], [-3.425, 17.675, 16.486], [-2.094, 15.505, 16.559], [-0.65, 13.23, 16.521], [0.666, 11.126, 16.407], [-4.5, 15.469, 16.553], [-3.142, 13.34, 16.55], [-1.764, 11.117, 16.407], [-0.431, 9.034, 16.594], [-5.597, 13.231, 16.54], [-0.935, 17.679, 16.476], [0.358, 15.606, 16.594], [1.806, 13.168, 16.501], [-2.174, 16.932, 18.434], [-0.81, 14.75, 18.434], [0.554, 12.567, 18.434], [-4.63, 16.932, 18.434], [-3.266, 14.75, 18.434], [-1.902, 12.567, 18.434], [-0.537, 10.384, 18.434], [-5.721, 14.75, 18.434], [-4.357, 12.567, 18.434], [-2.993, 10.384, 18.434], [1.646, 14.75, 18.434], [-3.538, 19.115, 18.434], [-3.448, 17.66, 20.438], [-2.083, 15.477, 20.438], [-0.719, 13.294, 20.438], [0.645, 11.112, 20.438], [-4.539, 15.477, 20.438], [-3.175, 13.294, 20.438], [-1.81, 11.112, 20.438], [-0.446, 8.929, 20.438], [-5.63, 13.294, 20.438], [-0.992, 17.66, 20.438], [0.372, 15.477, 20.438], [1.736, 13.294, 20.438]]}, "structure_relaxed_by_DFT": {"cell_angstrom": [[3.274, 6.548, 0.0], [-6.548, 6.548, 0.0], [0.0, 0.0, 25.938]], "elements": ["C", "C", "C", "C", "C", "C", "Hf", "Hf", "Hf", "Hf", "Hf", "Hf", "C", "C", "C", "C", "C", "C", "Hf", "Hf", "Hf", "Hf", "Hf", "Hf", "C", "C", "C", "C", "C", "C", "Hf", "Hf", "Hf", "Hf", "Hf", "Hf", "C", "C", "C", "C", "C", "C", "Hf", "Hf", "Hf", "Hf", "Hf", "Hf", "Co", "Co", "Co", "Co", "Co", "Co", "Co", "Co", "Co", "Co", "Co", "Co", "Co", "Co", "Co", "Co", "Co", "Co", "Co", "Co", "Co", "Co", "Co", "Co", "Co", "Co", "Co", "Co", "Co", "Co", "Co", "Co", "Co", "Co", "Co", "Co", "Co", "Co", "Co", "Co", "Co", "Co", "Co", "Co", "Co", "Co", "Co", "Co"], "positions_angstrom": [[-1.637, 4.911, 5.5], [-1.637, 8.185, 5.5], [-1.637, 11.459, 5.5], [-4.911, 8.185, 5.5], [1.637, 4.911, 5.5], [1.637, 8.185, 5.5], [-3.274, 3.274, 5.581], [-3.274, 6.548, 5.581], [-3.274, 9.822, 5.581], [0.0, 0.0, 5.581], [0.0, 3.274, 5.581], [0.0, 6.548, 5.581], [-3.274, 3.274, 7.819], [-3.274, 6.548, 7.819], [-3.274, 9.822, 7.819], [0.0, 0.0, 7.819], [0.0, 3.274, 7.819], [0.0, 6.548, 7.819], [-1.637, 4.911, 7.819], [-1.637, 8.185, 7.819], [-4.911, 4.911, 7.819], [-4.911, 8.185, 7.819], [1.637, 4.911, 7.819], [-1.637, 1.637, 7.819], [-1.628, 4.896, 10.101], [-1.636, 8.186, 10.131], [-4.919, 4.927, 10.098], [-4.926, 8.187, 10.156], [1.634, 4.912, 10.128], [-1.622, 1.638, 10.153], [-3.274, 3.269, 10.109], [-3.272, 6.554, 10.108], [-3.277, 9.828, 10.119], [-0.0, 0.011, 10.088], [-0.0, 3.265, 10.083], [0.0, 6.54, 10.118], [-0.027, 9.836, 12.438], [-3.251, 6.53, 12.43], [-3.259, 9.857, 12.407], [3.273, 6.564, 12.735], [-0.01, 3.25, 12.785], [-0.022, 6.516, 12.423], [-1.659, 4.908, 12.321], [-1.632, 8.185, 12.392], [-4.889, 4.927, 12.312], [-4.871, 8.188, 12.418], [1.634, 4.916, 12.37], [-1.67, 1.628, 12.406], [-2.198, 16.869, 14.702], [-0.8, 14.715, 14.989], [0.347, 12.687, 14.428], [-4.526, 16.868, 14.666], [-3.282, 14.758, 14.524], [-2.065, 12.563, 14.685], [-0.423, 10.226, 14.414], [-5.822, 14.789, 14.928], [-4.392, 12.659, 14.706], [-3.052, 10.15, 14.332], [1.589, 14.788, 15.021], [-3.541, 19.293, 14.397], [-3.308, 17.778, 16.59], [-2.036, 15.584, 16.725], [-0.578, 13.271, 16.736], [0.788, 11.166, 16.503], [-4.42, 15.562, 16.688], [-3.041, 13.392, 16.686], [-1.647, 11.131, 16.512], [-0.35, 9.058, 16.779], [-5.503, 13.345, 16.707], [-0.825, 17.716, 16.563], [0.428, 15.622, 16.782], [1.862, 13.295, 16.683], [-2.194, 16.948, 18.7], [-0.83, 14.765, 18.7], [0.534, 12.583, 18.7], [-4.65, 16.948, 18.7], [-3.286, 14.765, 18.7], [-1.922, 12.583, 18.7], [-0.557, 10.4, 18.7], [-5.741, 14.765, 18.7], [-4.377, 12.583, 18.7], [-3.013, 10.4, 18.7], [1.626, 14.765, 18.7], [-3.558, 19.131, 18.7], [-3.468, 17.676, 20.704], [-2.103, 15.493, 20.704], [-0.739, 13.31, 20.704], [0.625, 11.128, 20.704], [-4.559, 15.493, 20.704], [-3.195, 13.31, 20.704], [-1.83, 11.128, 20.704], [-0.466, 8.945, 20.704], [-5.65, 13.31, 20.704], [-1.012, 17.676, 20.704], [0.352, 15.493, 20.704], [1.716, 13.31, 20.704]]}, "notes_on_the_results": {"warnings": ["The ceramic's top, from which the height is taken, is at its highest C, and 0.34 Å above the bare face's. Of the atoms in its outer 1 Å, 2 of 6 C have risen by 0.29 to 0.34 Å. The rest have kept their heights within 0.1 Å."]}, "run_times": ["search of a film's placings with PET-MAD (96 atoms): 68 s on 16 vCPUs (AMD EPYC).", "r²SCAN+rVV10 relaxation of a slab, 5 runs (48 to 96 atoms): 69 to 1,631 s each on 16 vCPUs (AMD EPYC, Intel Xeon)."]}